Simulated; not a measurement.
{"formula": "CuNiRhO4", "space_group": "Imma", "property": "relaxed structure and formation energy", "method": {"name": "r²SCAN+U (U = 2.4 eV on Ni)", "program": "dft", "known_error": "On oxides and halides with a U in our tests, it missed measured formation enthalpies by 0.03 eV per atom and volumes by 1% on average. Its competing phases and elements may have used any of our builds. Put on one zero, their energies agreed within 0.13 meV per atom in nine of ten, but about one magnetic run in fifty ended in another state."}, "notes": ["A learned potential took the relaxation's first steps, and DFT finished it. No distortion of lower symmetry was looked for, except any that an order of spins or orbitals brings, so the crystal may be unstable against one.", "The hull is built from a list of measured and predicted phases of these elements, in the same method. Most of those were relaxed by a learned potential and then loosely by DFT, which in a few left the potential's cell as it was.", "The energies of the metals with a U, and of O₂, F₂ and Cl₂, each have a shift that is fitted to measured formation enthalpies.", "The states at the Fermi level are averaged over about 0.1 eV.", "A label such as O1 counts that element's sites, in the structure's order.", "The formation energy is relative to fcc Cu, Ni's fitted energy, fcc Rh and O₂'s fitted energy.", "Our list of phases has no other structure of this formula, so none was compared.", "r²SCAN binds monovalent Cu in oxides too weakly against divalent Cu and the metal, by about 0.1 eV for each Cu atom in our test against measurement. So it makes Cu₂O unstable against CuO and Cu, though the real one is stable.", "The calculation leaves out spin–orbit coupling, which is strong on Rh, and can change or remove the moments, and with them the order and any gap.", "r²SCAN+U can choose the wrong magnetic order, or give one to a crystal that really has none."], "caution": "Some of these results are doubtful; see the notes after them.", "values": {"formation_energy_eV_per_atom": -0.995, "energy_above_hull_meV_per_atom": 51, "band_gap_eV": 0.0, "states_at_fermi_level_per_eV_per_atom": 0.37, "unenhanced_sommerfeld_coefficient_mJ_per_K2_per_mol_of_atoms": 0.88, "density_g_per_cm3": 6.56, "volume_Å3_per_atom": 10.46, "magnetic_order": "ferrimagnetic", "kind_of_order_is_decided_in_this_method": true, "net_moment_μB_per_formula_unit": 0.0, "dimensions_of_bonding": 3, "is_polar": false, "nearest_neighbours_Å": {"Cu–O": 1.94, "Rh–O": 1.99, "Ni–O": 2.0}, "neighbours": {"Cu": "4 O (2 at 1.94 and 2 at 1.97 Å) [CuO₄ tetrahedron]", "Ni": "6 O (4 at 2.00 and 2 at 2.07 Å) [NiO₆ octahedron, angles 85 to 95°]", "Rh": "6 O (2 at 1.99 and 4 at 2.01 Å) [RhO₆ octahedron, angles 84 to 96°]", "O1": "1 Cu at 1.94 Å, 1 Rh at 1.99 Å and 2 Ni at 2.00 Å", "O2": "1 Cu at 1.97 Å, 2 Rh at 2.01 Å and 1 Ni at 2.07 Å"}, "shortest_distances_of_other_pairs_Å": {"Ni–Ni": 2.93, "Ni–Rh": 2.96, "Rh–Rh": 2.98, "Cu–Rh": 3.41, "Cu–Ni": 3.45, "Cu–Cu": 3.51}, "lowest_mixture_of_other_formulas": [{"formula": "RhO2", "space_group": "P4_2/mnm", "share_of_atoms": 0.429, "formation_energy_eV_per_atom": -1.055, "structure_is_from": "the Materials Project"}, {"formula": "CuO", "space_group": "C2/c", "share_of_atoms": 0.286, "formation_energy_eV_per_atom": -0.845, "structure_is_from": "the Materials Project"}, {"formula": "NiO", "space_group": "Fm-3m", "share_of_atoms": 0.286, "formation_energy_eV_per_atom": -1.234, "structure_is_from": "the Materials Project"}], "energy_above_that_mixture_meV_per_atom": 51}, "structure": {"cell": {"a": 5.863, "b": 5.952, "c": 8.391}, "sites": [["Cu", "4e", 0, 0.25, 0.635], ["Ni", "4c", 0.25, 0.25, 0.25], ["Rh", "4a", 0, 0, 0], ["O", "8h", 0, 0.0218, 0.2372], ["O", "8i", 0.2298, 0.25, 0.0038]], "relaxed_in": "r²SCAN+U (U = 2.4 eV on Ni)", "before_relaxation": {"source": "a calculated one from the Alexandria database", "space_group": "Imma", "cell": {"a": 5.911, "b": 6.044, "c": 8.525}, "sites": [["Cu", "4e", 0, 0.25, 0.637], ["Ni", "4c", 0.25, 0.25, 0.25], ["Rh", "4a", 0, 0, 0], ["O", "8h", 0, 0.0209, 0.2355], ["O", "8i", 0.2301, 0.25, 0.0028]]}}, "notes_on_the_results": {"notes": ["Through its 4 O, Cu shares corners with 6 Ni and 6 Rh. Through its 6 O, Ni shares edges with 2 Ni and 4 Rh, and corners with 6 Cu. Through its 6 O, Rh shares edges with 4 Ni and 2 Rh, and corners with 6 Cu.", "Occupations of the d shells' natural orbitals, out of 1 for each spin, with U = 2.4 eV on Ni: Ni, majority 1.00 × 3, 0.97, 0.91 and minority 1.00 × 3, 0.20, 0.17.", "The electrons with a U may settle in several states, and this is the lowest that a search found in this cell.", "The crystal comes out as a metal with its U, which suits insulators: a U favours moments, and an order of charges or orbitals that would open a gap can be missed."]}, "run_times": {"relaxation_and_ground_state": ["The learned potential PET-OMat, first guess at the structure, which DFT may not use (14 atoms): 10 s on 4 vCPUs (Intel Xeon).", "r²SCAN+U single point, 5 runs (14 atoms, spin-polarised): from 45 s to 5.1 min (both of those: 192 k-points, light settings) on 4 vCPUs (AMD EPYC), summing to 10 min.", "r²SCAN+U single point, 4 runs (spin-polarised, light settings): from 18 s (14 atoms, 192 k-points) to 3.3 min (28 atoms, 96 k-points) on 16 vCPUs (AMD EPYC), summing to 4.5 min.", "r²SCAN+U search for the lowest filling of the orbitals, 2 runs (14 atoms, 16 k-points, spin-polarised, light settings): 11 to 19 s each on 4 vCPUs (AMD EPYC).", "r²SCAN+U single point, 6 runs (14 atoms): from 8 s (48 k-points, spin-polarised, light settings) to 23 s (192 k-points, spin-polarised, light settings) on 4 vCPUs (AMD EPYC), summing to 88 s.", "r²SCAN+U single point, 10 runs: from 10 s (14 atoms, 192 k-points, spin-polarised, light settings) to 25 s (28 atoms, 96 k-points, spin-polarised, light settings) on 16 vCPUs, summing to 2.8 min.", "r²SCAN+U relaxation, 2 runs (14 atoms, 300 k-points, 7 steps): 24 s and 28 s (spin-polarised) on 16 vCPUs (AMD EPYC).", "r²SCAN+U single point with band energies, 3 runs (14 atoms, 576 k-points, spin-polarised): from 19 s (bands at 20 k-points) to 36 s (bands at 244 k-points) on 16 vCPUs (AMD EPYC), summing to 79 s.", "Together these used 3.4 vCPU-hours."]}}